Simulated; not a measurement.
{"material": "ZrZn on AlGaN₂(000-1)", "family": "contacts to nitride semiconductors", "design": {"semiconductor": "AlGaN2", "face": "(000-1)", "contact": "ZrZn"}, "name": "ZrZn on AlGaN₂(000-1)", "semiconductor": "AlGaN2", "semiconductor_face": "(000-1)", "contact": "ZrZn", "contact_structure": "relaxed from COD 1540230", "contact_space_group": "Pm-3m", "spin": "none, so any magnetic order is left out", "terminating_element": null, "segregated_element": null, "method": "Periodic cells of alternating semiconductor and contact, each with two interfaces and its own orientation of the contact, which takes the strain. The learned potential PET-MAD chose each cell's endings and arrangement. Our DFT code then relaxed all but the semiconductor's middle in r²SCAN (PAW, 480 eV). A barrier joins r²SCAN's Fermi level to the bulk's HSE06 band edges through the electrostatic potential in that middle, with spin–orbit coupling in the valence edge. It is the named face's, and the interface energy is the mean of that face's and the opposite one's. The interface energy is against the bulk semiconductor and the strained contact, whose strain energy is the learned potential's, at the chemical potentials given, which are in the middle of any range that is left free, and against the pure element for any added atoms. That with no reservoir has each cell at the potentials that favour it least, of those that the two crystals allow with the difference between the two mixed elements held as given. A relaxation has settled once its forces are under 0.12 eV/Å and the next step promises under 0.03 eV, or once they are under 0.35 eV/Å and two steps have gained under 0.03 eV.", "check_against_measurements": {"summary": "This method failed its comparison with measurements on such contacts. Against published electron barriers of 13 contacts on GaN and AlN, it was 1.16 eV off (root mean square), though studies of n-type and p-type layers differ by more than that among themselves. Within one study, the difference between two contacts was 1.00 eV off, which is worse than the 0.42 eV of predicting none. AlGaN₂, BN, most compounds and interface energies are unchecked. That comparison came before the search was made to favour stoichiometric faces, and a rerun of most of its cases was still worse than predicting none. The calculated gaps of GaN and AlN are 3.15 and 5.61 eV, against a measured 3.43 (Liu et al., MRS Proceedings) and 6.02 (Physical Review B 82, 075208, 2010). So these values are this method's, and aren't known to be a real contact's.", "properties": {}}, "notes": ["across this face the ordered alloy is a stack of pure planes, and each face is tried with only three of its four endings, so which parent compound's layer the contact meets, and a surplus of up to a plane, needn't be a preference", "on this polar face the barrier is rough, as the potential's slope in the semiconductor's middle is followed in a straight line to the face", "every interface is clean and at 0 K; the search lets the outer 3 to 4 Å of each crystal mix, which for a reactive metal can take up most or all of the contact, as that may be only 11 Å thick", "the search is short and can miss the lowest arrangement, and the barriers have no image lowering or band bending", "the k-mesh is shifted to leave out the zone's centre, so states at a band's very edge aren't sampled; a negative barrier means that the Fermi level lies in the band, and its size is rough", "VASP supplied the band edges' small steps from the k-mesh to the true extrema, and the spin–orbit shift", "the two mixed elements' chemical potentials differ as the energies of formation of AlN and GaN do, or as nearly as the contact allows", "in choosing the cells, any more or less N than a stoichiometric face has was priced at whichever end of the semiconductor's range of chemical potentials favours it least", "AlGaN₂ is an ordered crystal, which stands for the alloy with equal parts", "the search could add or remove outer atoms, so the element that meets the contact needn't be the one that usually ends this face"], "caution": "Some of these results are doubtful; see the notes after them.", "electron_barrier_eV": 0.78, "hole_barrier_eV": 3.41, "hse06_band_gap_eV": 4.18, "interface_energy_J_per_m2": -0.59, "interface_energy_with_no_reservoir_J_per_m2": 0.32, "values_are": "means over the cells", "cells_without_a_result": 0, "barrier_standard_error_eV": 0.27, "barrier_standard_error_is": "from the 0.27 eV by which such a contact's cells usually scatter", "chemical_potentials_against_the_elements_eV": {"Al": -2.6, "Ga": -0.65, "N": -0.65, "Zr": -0.33, "Zn": -0.33}, "cells": [{"contact_face": "(111)", "contact_strains_percent": [2.2, 2.2], "area_angstrom2": 60.0, "formula": "Al28Ga28N64Zn18Zr23", "electron_barrier_eV": 0.78, "hole_barrier_eV": 3.41, "interface_energy_J_per_m2": -0.59, "rough_electron_barrier_at_the_opposite_face_eV": 1.79, "k_mesh": [4, 4, 1], "largest_force_eV_per_angstrom": 0.109, "relaxation_settled": true, "thickest_mixed_layer_angstrom": 1.7, "contact_atoms": 41, "contact_atoms_over_3.6_angstrom_from_the_semiconductors": 16, "structure_from_the_learned_potential": {"lattice_angstrom": [[6.291, 5.448, 0.0], [-7.864, 2.724, 0.0], [-4.437, -1.651, 34.552]], "species": ["Zn", "Zn", "Zn", "Zn", "Zr", "Zr", "Zn", "Zn", "N", "Zr", "Zr", "N", "N", "Zr", "Zr", "N", "N", "N", "N", "Zr", "Zr", "Ga", "Ga", "Ga", "N", "Ga", "N", "N", "N", "N", "N", "N", "Ga", "Ga", "Ga", "Al", "Al", "Al", "Al", "Al", "Al", "Al", "N", "N", "N", "N", "N", "N", "N", "Ga", "Ga", "Ga", "Ga", "Ga", "Ga", "Ga", "N", "N", "N", "N", "N", "N", "N", "Al", "Al", "Al", "Al", "Al", "Al", "Al", "N", "N", "N", "N", "N", "N", "N", "Ga", "Ga", "Ga", "Ga", "Ga", "Ga", "Ga", "N", "N", "N", "N", "N", "N", "N", "Al", "Al", "Al", "Al", "Al", "Al", "Al", "N", "N", "N", "N", "N", "N", "N", "Ga", "Ga", "Ga", "Ga", "Ga", "Ga", "Ga", "N", "N", "N", "N", "N", "N", "N", "Al", "Al", "Al", "Al", "Al", "Al", "Al", "N", "N", "N", "N", "N", "N", "N", "Zr", "Zr", "Zr", "Zr", "Zr", "Zn", "N", "Zr", "Zn", "Zn", "Zn", "Zn", "Zn", "Zr", "Zr", "Zr", "Zn", "Zn", "Zn", "Zr", "Zr", "Zr", "Zn", "Zn", "Zn", "Zr", "Zr", "Zr"], "cartesian_positions_angstrom": [[-0.049, 7.14, -14.352], [-1.467, 2.724, -14.323], [3.172, 3.559, -13.821], [5.29, 5.281, -13.667], [-4.067, 2.71, -13.034], [0.68, 4.727, -13.108], [-2.779, 5.52, -12.298], [-0.267, 1.793, -12.407], [1.448, 6.495, -11.536], [3.589, 5.586, -11.273], [-0.71, 7.36, -11.375], [-3.722, 3.946, -11.346], [0.32, 3.492, -11.414], [2.254, 2.389, -11.128], [-1.676, 3.555, -10.538], [-6.279, 3.453, -9.983], [2.856, 4.031, -9.954], [-2.149, 1.526, -9.859], [-1.265, 5.857, -10.031], [-4.371, 2.502, -9.858], [0.825, 5.025, -9.966], [-6.368, 3.649, -7.996], [-1.567, 6.338, -8.103], [-1.663, 0.968, -8.007], [1.584, 2.704, -7.303], [3.132, 3.661, -7.996], [-1.632, 8.167, -7.421], [-4.701, 2.774, -7.384], [3.199, 5.409, -7.2], [-0.035, 5.406, -7.289], [-3.14, 5.54, -7.305], [-1.589, 2.667, -7.113], [-2.975, 3.738, -7.918], [-0.099, 3.501, -7.936], [1.606, 6.311, -7.682], [-4.714, 2.757, -5.405], [-3.144, 5.475, -5.392], [-1.572, 2.709, -5.285], [-0.018, 5.435, -5.369], [-0.014, -0.009, -5.442], [1.576, 2.72, -5.388], [3.173, 5.43, -5.328], [-6.304, 3.621, -4.858], [3.14, 3.617, -4.805], [-3.155, 3.652, -4.818], [-1.572, 6.364, -4.831], [-1.556, 0.886, -4.785], [0.012, 3.631, -4.797], [1.573, 6.369, -4.861], [-6.291, 3.632, -2.846], [3.145, 3.632, -2.846], [-3.145, 3.632, -2.846], [-1.573, 6.356, -2.846], [-1.573, 0.908, -2.846], [0.0, 3.632, -2.846], [1.573, 6.356, -2.846], [-4.718, 2.724, -2.178], [-3.145, 5.448, -2.178], [-1.573, 2.724, -2.178], [0.0, 5.448, -2.178], [0.0, 0.0, -2.178], [1.573, 2.724, -2.178], [3.145, 5.448, -2.178], [-4.718, 2.724, -0.286], [-3.145, 5.448, -0.286], [-1.573, 2.724, -0.286], [0.0, 5.448, -0.286], [0.0, 0.0, -0.286], [1.573, 2.724, -0.286], [3.145, 5.448, -0.286], [-6.291, 3.632, 0.286], [3.145, 3.632, 0.286], [-3.145, 3.632, 0.286], [-1.573, 6.356, 0.286], [-1.573, 0.908, 0.286], [0.0, 3.632, 0.286], [1.573, 6.356, 0.286], [-6.291, 3.632, 2.252], [3.145, 3.632, 2.252], [-3.145, 3.632, 2.252], [-1.573, 6.356, 2.252], [-1.573, 0.908, 2.252], [0.0, 3.632, 2.252], [1.573, 6.356, 2.252], [-4.718, 2.724, 2.919], [-3.145, 5.448, 2.919], [-1.573, 2.724, 2.919], [0.0, 5.448, 2.919], [0.0, 0.0, 2.919], [1.573, 2.724, 2.919], [3.145, 5.448, 2.919], [-4.716, 2.724, 4.801], [-3.144, 5.446, 4.799], [-1.571, 2.73, 4.799], [-0.0, 5.447, 4.798], [-0.0, -0.002, 4.799], [1.578, 2.726, 4.8], [3.144, 5.448, 4.798], [-6.292, 3.632, 5.388], [3.152, 3.634, 5.404], [-3.145, 3.633, 5.408], [-1.575, 6.35, 5.401], [-1.577, 0.912, 5.383], [0.005, 3.633, 5.401], [1.568, 6.354, 5.4], [-1.584, 0.926, 7.312], [-6.294, 3.633, 7.323], [0.019, 3.632, 7.342], [1.556, 6.357, 7.34], [-1.586, 6.339, 7.343], [3.169, 3.636, 7.348], [-3.146, 3.635, 7.357], [6.268, 5.448, 7.986], [-4.733, 2.721, 8.028], [-1.554, 2.728, 8.031], [1.6, 2.721, 8.024], [3.142, 5.469, 8.03], [-0.01, 5.446, 8.06], [-3.145, 5.441, 8.086], [6.244, 5.452, 9.82], [-4.742, 2.762, 9.883], [-1.539, 2.777, 9.889], [1.668, 2.7, 9.88], [3.144, 5.488, 9.876], [-0.055, 5.414, 9.923], [-3.145, 5.391, 9.98], [-3.142, 3.552, 10.523], [-6.364, 3.603, 10.511], [0.099, 3.593, 10.549], [-1.6, 6.399, 10.584], [3.179, 3.71, 10.579], [-1.574, 0.946, 10.609], [1.543, 6.361, 10.604], [-0.075, 7.295, 12.217], [0.054, 1.866, 12.245], [-3.167, 1.918, 12.312], [1.571, 4.521, 12.289], [4.718, 4.57, 12.347], [-4.677, 4.277, 12.992], [0.201, 3.536, 13.582], [-1.626, 4.515, 13.634], [3.029, 5.479, 14.48], [-6.452, 3.424, 14.463], [-1.394, 1.635, 14.662], [0.639, 6.242, 14.649], [-4.083, 5.834, 14.71], [-1.946, 7.27, 15.611], [1.029, 3.356, 15.479], [-3.802, 2.823, 15.536], [-1.488, 4.439, 16.433], [-6.244, 3.637, 16.926], [3.131, 5.318, 16.907], [-1.154, 1.786, 17.576], [0.498, 6.258, 17.469], [-3.956, 5.364, 17.518], [-2.072, 7.235, 18.595], [1.273, 3.603, 18.342], [-3.874, 2.667, 18.532], [-1.447, 4.358, 19.293], [-6.532, 3.736, 19.584], [3.186, 5.474, 19.705]]}, "structure_relaxed_in_r2scan": {"lattice_angstrom": [[6.291, 5.448, 0.0], [-7.864, 2.724, 0.0], [-4.368, -1.662, 34.588]], "species": ["Zn", "Zn", "Zn", "Zn", "Zr", "Zr", "Zn", "Zn", "N", "Zr", "Zr", "N", "N", "Zr", "Zr", "N", "N", "N", "N", "Zr", "Zr", "Ga", "Ga", "Ga", "N", "Ga", "N", "N", "N", "N", "N", "N", "Ga", "Ga", "Ga", "Al", "Al", "Al", "Al", "Al", "Al", "Al", "N", "N", "N", "N", "N", "N", "N", "Ga", "Ga", "Ga", "Ga", "Ga", "Ga", "Ga", "N", "N", "N", "N", "N", "N", "N", "Al", "Al", "Al", "Al", "Al", "Al", "Al", "N", "N", "N", "N", "N", "N", "N", "Ga", "Ga", "Ga", "Ga", "Ga", "Ga", "Ga", "N", "N", "N", "N", "N", "N", "N", "Al", "Al", "Al", "Al", "Al", "Al", "Al", "N", "N", "N", "N", "N", "N", "N", "Ga", "Ga", "Ga", "Ga", "Ga", "Ga", "Ga", "N", "N", "N", "N", "N", "N", "N", "Al", "Al", "Al", "Al", "Al", "Al", "Al", "N", "N", "N", "N", "N", "N", "N", "Zr", "Zr", "Zr", "Zr", "Zr", "Zn", "N", "Zr", "Zn", "Zn", "Zn", "Zn", "Zn", "Zr", "Zr", "Zr", "Zn", "Zn", "Zn", "Zr", "Zr", "Zr", "Zn", "Zn", "Zn", "Zr", "Zr", "Zr"], "cartesian_positions_angstrom": [[0.028, 7.176, -14.38], [-1.413, 2.601, -14.478], [3.288, 3.56, -13.801], [5.337, 5.228, -13.615], [-4.008, 2.704, -13.046], [0.759, 4.699, -13.15], [-2.717, 5.432, -12.376], [-0.318, 1.859, -12.48], [1.507, 6.496, -11.558], [3.582, 5.603, -11.285], [-0.638, 7.339, -11.374], [-3.668, 3.924, -11.325], [0.318, 3.484, -11.42], [2.296, 2.393, -11.18], [-1.649, 3.552, -10.515], [-6.256, 3.458, -10.021], [2.881, 3.981, -9.968], [-2.138, 1.522, -9.868], [-1.241, 5.856, -10.04], [-4.339, 2.496, -9.88], [0.883, 4.996, -10.067], [-6.373, 3.666, -8.026], [-1.553, 6.324, -8.104], [-1.669, 0.974, -8.002], [1.575, 2.72, -7.312], [3.132, 3.665, -8.008], [-1.631, 8.166, -7.422], [-4.711, 2.783, -7.38], [3.172, 5.423, -7.21], [-0.051, 5.419, -7.233], [-3.142, 5.541, -7.3], [-1.588, 2.672, -7.112], [-2.987, 3.738, -7.919], [-0.11, 3.543, -7.963], [1.568, 6.31, -7.75], [-4.717, 2.752, -5.427], [-3.148, 5.476, -5.401], [-1.572, 2.713, -5.294], [-0.017, 5.441, -5.36], [-0.016, -0.008, -5.457], [1.569, 2.722, -5.408], [3.16, 5.438, -5.346], [-6.305, 3.623, -4.847], [3.135, 3.623, -4.798], [-3.158, 3.652, -4.804], [-1.578, 6.367, -4.811], [-1.561, 0.887, -4.779], [0.011, 3.632, -4.78], [1.574, 6.375, -4.824], [-6.291, 3.632, -2.846], [3.145, 3.632, -2.846], [-3.145, 3.632, -2.846], [-1.573, 6.356, -2.846], [-1.573, 0.908, -2.846], [0.0, 3.632, -2.846], [1.573, 6.356, -2.846], [-4.718, 2.724, -2.178], [-3.145, 5.448, -2.178], [-1.573, 2.724, -2.178], [0.0, 5.448, -2.178], [0.0, 0.0, -2.178], [1.573, 2.724, -2.178], [3.145, 5.448, -2.178], [-4.718, 2.724, -0.286], [-3.145, 5.448, -0.286], [-1.573, 2.724, -0.286], [0.0, 5.448, -0.286], [0.0, 0.0, -0.286], [1.573, 2.724, -0.286], [3.145, 5.448, -0.286], [-6.291, 3.632, 0.286], [3.145, 3.632, 0.286], [-3.145, 3.632, 0.286], [-1.573, 6.356, 0.286], [-1.573, 0.908, 0.286], [0.0, 3.632, 0.286], [1.573, 6.356, 0.286], [-6.291, 3.632, 2.252], [3.145, 3.632, 2.252], [-3.145, 3.632, 2.252], [-1.573, 6.356, 2.252], [-1.573, 0.908, 2.252], [0.0, 3.632, 2.252], [1.573, 6.356, 2.252], [-4.718, 2.724, 2.919], [-3.145, 5.448, 2.919], [-1.573, 2.724, 2.919], [0.0, 5.448, 2.919], [0.0, 0.0, 2.919], [1.573, 2.724, 2.919], [3.145, 5.448, 2.919], [-4.721, 2.726, 4.809], [-3.149, 5.447, 4.808], [-1.577, 2.732, 4.806], [-0.006, 5.449, 4.806], [-0.006, -0.001, 4.807], [1.572, 2.728, 4.809], [3.138, 5.45, 4.804], [-6.296, 3.633, 5.382], [3.147, 3.638, 5.394], [-3.15, 3.634, 5.402], [-1.578, 6.352, 5.394], [-1.582, 0.916, 5.375], [-0.001, 3.636, 5.396], [1.563, 6.356, 5.393], [-1.594, 0.933, 7.316], [-6.303, 3.633, 7.333], [0.007, 3.636, 7.353], [1.545, 6.36, 7.347], [-1.594, 6.342, 7.351], [3.16, 3.642, 7.352], [-3.154, 3.634, 7.368], [6.254, 5.453, 7.964], [-4.741, 2.721, 8.013], [-1.563, 2.729, 8.023], [1.59, 2.724, 7.995], [3.133, 5.476, 8.006], [-0.017, 5.449, 8.045], [-3.156, 5.444, 8.054], [6.23, 5.455, 9.822], [-4.748, 2.765, 9.897], [-1.558, 2.785, 9.913], [1.644, 2.704, 9.871], [3.126, 5.491, 9.874], [-0.065, 5.413, 9.935], [-3.162, 5.404, 9.971], [-3.156, 3.579, 10.481], [-6.38, 3.604, 10.453], [0.083, 3.595, 10.514], [-1.614, 6.404, 10.534], [3.158, 3.713, 10.515], [-1.59, 0.945, 10.594], [1.537, 6.363, 10.584], [-0.087, 7.291, 12.19], [0.056, 1.831, 12.237], [-3.176, 1.837, 12.316], [1.58, 4.51, 12.271], [4.71, 4.599, 12.314], [-4.641, 4.178, 12.892], [0.259, 3.498, 13.571], [-1.56, 4.487, 13.592], [3.075, 5.441, 14.538], [-6.438, 3.418, 14.425], [-1.383, 1.664, 14.689], [0.696, 6.24, 14.568], [-4.059, 5.784, 14.56], [-1.924, 7.206, 15.5], [1.117, 3.34, 15.447], [-3.784, 2.853, 15.448], [-1.473, 4.309, 16.417], [-6.158, 3.578, 16.91], [3.143, 5.433, 16.981], [-1.005, 1.765, 17.596], [0.428, 6.173, 17.379], [-3.912, 5.413, 17.454], [-2.021, 7.245, 18.579], [1.374, 3.665, 18.421], [-3.818, 2.584, 18.417], [-1.443, 4.297, 19.346], [-6.338, 3.695, 19.6], [3.34, 5.524, 19.801]]}}], "notes_on_the_results": {"notes": ["in cell 1 one or more of the contact's atoms have at least four N neighbours, as in their nitride, which the mixed layer's thickness can miss; the barrier is that of this reacted interface", "in cell 1 the two interfaces together hold much more N than the semiconductor's formula gives, as the search could add and remove atoms; a real contact with less N to draw on could have another barrier", "in its cell the two crystals have mixed, so the interface isn't abrupt: the barrier there is that of the mixed layer found, and not of the contact's own crystal and face, and the interface energy includes the heat of that reaction, as far as this thin cell and short search let it go", "the search could add or remove atoms at the chemical potentials given, as if from a reservoir, and the interface energy includes what that gained; had the two crystals been their only source, with pure elements left over or the alloy's proportions shifted, the same cells would give 0.32 J/m², or less if those elements reacted in turn"]}, "run_times": ["structure search with the learned potential PET-MAD, 2 runs (161 atoms): 932 to 940 s each on 16 vCPUs (AMD EPYC).", "r²SCAN relaxation in our DFT code (161 atoms): 230 s on 16 vCPUs (Intel Xeon).", "r²SCAN single point in our DFT code (161 atoms): 956 s on 16 vCPUs (Intel Xeon)."]}